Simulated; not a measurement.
{"formula": "MgB4", "space_group": "Pnma", "property": "electronic permittivity and Born charges", "method": {"name": "HSE06 perturbation theory, with the ions held, on the structure from r²SCAN", "program": "dft", "known_error": "In our tests of HSE06 on 19 crystals without moments, the electronic permittivity was typically 2% from the measured one, and at worst 35% too low."}, "notes": ["The indices and the reflectance, at normal incidence, hold well below the gap and above the vibrations, and the polarisability is by Clausius and Mossotti's relation. A single permittivity is a mean over directions, and the single index and the reflectance follow from the mean electronic permittivity. The principal indices are listed lowest first, and the birefringence is their spread.", "Tensors have x along a and y in the plane of a and b, and a Born tensor is that of the atom at its site's listed position, with a row for each direction of the field. An element's sites are numbered in the structure's order.", "The structure's stability wasn't tested in HSE06."], "caution": "Some of these results are doubtful; see the notes after them.", "structure": {"cell": {"a": 5.483, "b": 4.38, "c": 7.398}, "sites": [["Mg", "4c", 0.043, 0.25, 0.1386], ["B", "4c", 0.0521, 0.25, 0.6478], ["B", "4c", 0.2214, 0.25, 0.8477], ["B", "8d", 0.1328, 0.0581, 0.4372]], "relaxed_in": "r²SCAN", "starting_structure": "a measured one from the Crystallography Open Database"}, "values": {"electronic_permittivity": 9.91, "refractive_index": 3.15, "principal_refractive_indices": [2.893, 3.099, 3.428], "birefringence": 0.535, "reflectance_below_the_gap": 0.268, "electronic_polarisability_Å3_per_formula_unit": 7.93, "electronic_permittivity_tensor": [[9.6, 0, 0], [0, 11.7, 0], [0, 0, 8.37]], "born_charges_e": [{"site": "Mg", "mean": 2.36, "tensor": [[2.45, 0, -0.25], [0, 2.54, 0], [0.05, 0, 2.1]]}, {"site": "B1", "mean": -0.85, "tensor": [[-0.89, 0, 0.34], [0, -1.17, 0], [0.61, 0, -0.5]]}, {"site": "B2", "mean": -0.94, "tensor": [[-1.17, 0, 0.22], [0, -1.29, 0], [0.26, 0, -0.35]]}, {"site": "B3", "mean": -0.29, "tensor": [[-0.19, -0.63, -0.39], [-0.27, -0.04, 0.33], [-0.16, 0.15, -0.63]]}]}, "ground_state": {"method": "r²SCAN", "program": "dft", "energy_above_hull_meV_per_atom": 0, "magnetic_order": "none"}, "notes_on_the_results": {"notes": ["Where the gap without exact exchange is narrow or closed, as it is here, HSE06's electronic permittivity can be far off.", "The remaining notes are on the crystal's structure and ground state.", "In r²SCAN, a gap as narrow as this crystal's is often half the real one, or less."]}, "run_times": {"this_property": ["HSE06 single point (20 atoms, 54 k-points): 30 s on 16 vCPUs (Intel Xeon).", "HSE06 DFPT permittivity and Born charges with their ground state (20 atoms, 54 k-points, 96-point k-mesh for the field's response in a reduced basis, 18-point k-mesh for the exact exchange in that response): 27 min on 32 vCPUs (Intel Xeon).", "Together these used 15 vCPU-hours."]}}